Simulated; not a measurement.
{"material": "amorphous SiO₂/largely crystalline HfO₂ with an oxide layer of 75% Ba and 25% Yb", "family": "dipole layers between amorphous silica and largely crystalline hafnia", "design": {"dopant": "Yb", "codopant": "Ba", "share": 75}, "added_cations_1e14_per_cm2": {"Ba": 5.44, "Yb": 1.81}, "method": "Learned potentials made this structure. NEP89 quenched the two films, and PET-MAD relaxed them, and then, with every mass set to 25 u, melted the middle of the stack at 5000 K, held it at 3200 K for 4.5 ps, cooled it to 1400 K in 9 ps and then to 100 K, and relaxed it. r²SCAN in VASP at 420 eV (PAW, Γ point, dipole correction) then relaxed it for up to 12 steps, towards 0.12 eV/Å. Atoms tagged 0 stayed where the potentials put them, and those tagged 2 moved as one body. A threshold shift is the vacuum step of a blank, which is the same stack with a layer of HfO₂, less this stack's. The learned potential is poor for open 4f shells, so it melted Lu in place of Yb, and only the DFT relaxation tells the two apart. There Yb is trivalent, with its 4f electrons held in the core, so their levels are left out of the gap. Our DFT code has no PAW file of Eu, Gd or Yb with 4f in the core, so VASP calculated these cells. The undoped ones are our DFT code's.", "check_against_measurements": "This method missed its check: for six elements, differences between mean shifts were 0.32 V off, where 0.25 was allowed and predicting no change gives 0.44. That supports a large change's direction, and not its size. The other quantities are unchecked. No measured shift was compared for Ba. No measured shift was compared for Yb.", "limits": "There is no silicon channel, gate metal or fixed charge, and the layer was put at the interface by hand. The potentials have no explicit long-range electrostatics. PET-MAD's energies favour large dipoles more than r²SCAN's do, so it probably exaggerates differences between layers. The slab's free faces can set its gap. The melt's height is fixed by an assumed volume for each oxide, which the added thickness mostly repeats.", "note": "This is one small glass. Its step scatters from glass to glass by 0.6 to 1.2 V, depending on the layer, so only the mean of many is a prediction. A state's shares are of its weight inside VASP's PAW spheres, and another division would give other shares.", "zero_of_the_shifts": "The blank only adds HfO₂ to HfO₂, which should shift nothing, yet its vacuum step lies 0.26 ± 0.05 V from that of the stack with no layer, for an unknown cause. So the zero of these shifts is unsure by about that much, and those from the blank were mostly more negative than the measured ones.", "threshold_shift_of_all_cells_V": {"mean": -1.179, "standard_error": 0.086, "cells": 127, "mean_from_the_stack_with_no_layer": -0.911}, "r2SCAN": {"vacuum_step_hafnia_less_silica_eV": 1.292, "slab_gap_eV": 3.051, "highest_filled_state_shares": {"Si": 0.0, "O": 0.94, "Hf": 0.06, "Yb": 0.0, "Ba": 0.0}, "lowest_empty_state_shares": {"Si": 0.44, "O": 0.54, "Hf": 0.0, "Yb": 0.0, "Ba": 0.01}, "threshold_shift_V": -2.559, "largest_force_left_eV_per_angstrom": 0.107, "dopants": {"Ba": {"effective_coordination_number": 6.01, "oxygen_bond_angstrom": 2.703, "share_of_its_oxygens_on_Si": 0.69, "share_of_its_oxygens_on_Hf": 0.44}, "Yb": {"effective_coordination_number": 4.7, "oxygen_bond_angstrom": 2.188, "share_of_its_oxygens_on_Si": 0.3, "share_of_its_oxygens_on_Hf": 0.8}}, "Si_O_Si_bridges": 41, "oxygens_on_one_Si": 14, "O_O_bonds": 0}, "structure_from_the_learned_potentials": {"cell_angstrom": [10.5, 10.5, 29.0], "elements": "Si O Si O O O O O O Si O O Si O O O Si O O O Si O O O Si O O O O O Si O Si Si Si Si Si Si O O O O O Si Si O O O Si O O Si O Si Si O O Si O Si O O O O Si O O O O O Si O O O O Hf O O O O Hf O O Hf O Hf Hf O O O O O Hf O Hf O Hf O Hf Hf Hf O Hf O Hf O Hf O Hf O O Hf O O Hf O Hf O O O O O O Hf Hf Hf Hf O O O O Hf O O O O O O O O O Hf O O O O O O Yb Ba O Ba Ba Ba Yb O Ba O Ba O O", "tags": "11010110011110111000000011111010111100011100100100101001100110111001000112222112122212121111211211121212221122211211221112111221122222221111221211111111111111111", "positions_angstrom": [[9.053, 5.685, 11.331], [4.883, 4.171, 14.355], [9.562, 9.841, 6.293], [10.016, 9.022, 11.796], [8.583, 8.67, 5.685], [0.026, 5.267, 11.045], [1.348, 1.63, 12.023], [3.155, 3.699, 7.849], [9.185, 4.072, 5.589], [2.28, 5.836, 16.83], [2.535, 0.686, 9.79], [10.391, 0.592, 10.099], [7.81, 7.974, 9.482], [2.905, 9.26, 7.581], [4.099, 9.149, 9.824], [5.52, 3.325, 9.659], [2.726, 9.654, 9.194], [1.441, 1.63, 7.284], [7.373, 2.01, 5.768], [2.531, 6.176, 7.298], [7.741, 3.559, 6.22], [5.068, 5.57, 7.578], [2.299, 7.861, 5.358], [6.284, 1.317, 8.04], [1.208, 1.474, 10.416], [1.255, 2.878, 9.586], [9.234, 8.783, 9.382], [2.161, 7.018, 11.551], [6.755, 2.659, 12.83], [8.574, 0.166, 7.31], [9.127, 8.325, 12.992], [7.752, 3.458, 7.875], [5.111, 8.54, 10.958], [6.77, 2.63, 8.994], [3.372, 6.123, 11.129], [8.011, 2.72, 11.81], [7.122, 0.737, 6.783], [2.515, 6.272, 5.681], [0.587, 4.054, 7.304], [4.939, 9.178, 12.379], [3.65, 4.82, 12.006], [3.106, 5.619, 9.583], [2.121, 0.061, 5.38], [1.067, 1.28, 5.715], [10.255, 9.678, 15.283], [4.037, 5.784, 5.204], [10.129, 0.573, 5.381], [1.301, 8.976, 9.698], [3.575, 5.255, 8.133], [0.416, 9.106, 6.805], [4.817, 6.931, 10.953], [7.108, 8.424, 6.384], [10.127, 8.326, 14.29], [5.492, 5.781, 6.018], [1.964, 9.177, 6.255], [6.668, 8.62, 10.398], [7.727, 8.955, 13.332], [1.657, 3.068, 8.02], [7.347, 8.009, 7.944], [0.206, 1.798, 13.329], [8.305, 6.507, 10.065], [6.373, 9.893, 6.225], [0.641, 3.029, 14.206], [4.102, 6.916, 20.26], [10.344, 9.498, 10.309], [0.985, 2.749, 5.006], [1.237, 5.369, 5.133], [7.748, 2.167, 10.283], [6.233, 7.219, 5.752], [6.572, 4.59, 5.692], [0.334, 4.105, 5.703], [8.918, 6.703, 12.627], [7.2, 4.577, 15.914], [2.389, 8.28, 22.173], [0.626, 3.346, 23.988], [4.138, 7.166, 22.46], [5.883, 5.76, 21.974], [5.185, 3.364, 16.76], [3.94, 4.346, 20.003], [7.642, 0.54, 23.925], [5.757, 5.718, 19.836], [4.134, 3.35, 23.987], [0.632, 0.538, 23.931], [4.132, 1.915, 22.462], [0.139, 0.423, 14.256], [0.638, 7.163, 22.467], [6.056, 0.44, 19.92], [7.63, 3.349, 23.984], [4.193, 1.496, 20.248], [2.722, 9.462, 18.765], [0.788, 7.143, 20.307], [2.838, 4.557, 17.702], [9.38, 4.499, 23.562], [0.769, 9.267, 16.467], [0.866, 8.488, 18.375], [2.376, 0.503, 21.977], [9.52, 5.935, 19.668], [0.63, 1.831, 20.347], [5.963, 2.532, 14.846], [2.38, 4.498, 23.562], [2.237, 0.638, 19.764], [5.882, 3.031, 22.167], [5.243, 5.446, 15.959], [4.13, 5.79, 23.928], [0.628, 1.913, 22.46], [4.144, 8.598, 23.988], [7.336, 0.146, 17.099], [5.204, 0.835, 14.389], [5.883, 4.5, 23.556], [7.637, 8.599, 23.986], [5.888, 8.283, 22.165], [7.404, 3.364, 17.595], [9.695, 7.394, 18.305], [9.381, 5.759, 21.981], [2.357, 5.622, 19.825], [8.721, 4.785, 18.182], [9.391, 9.751, 23.558], [9.391, 8.281, 22.173], [6.226, 3.898, 19.131], [8.795, 9.837, 15.96], [7.584, 6.556, 20.275], [0.642, 8.596, 23.994], [7.893, 10.144, 18.961], [4.268, 2.963, 18.543], [9.332, 0.934, 19.758], [7.633, 1.915, 22.456], [5.891, 9.748, 23.557], [5.97, 6.98, 14.89], [0.329, 10.067, 19.4], [5.885, 0.506, 21.974], [7.629, 5.792, 23.934], [7.638, 7.166, 22.461], [4.134, 0.54, 23.93], [2.379, 3.027, 22.176], [9.386, 0.506, 21.97], [2.374, 5.755, 21.978], [7.46, 1.878, 15.993], [5.896, 9.368, 16.577], [2.324, 6.962, 18.057], [5.467, 9.176, 19.575], [0.632, 5.788, 23.939], [2.389, 9.749, 23.562], [7.616, 1.735, 20.457], [9.38, 3.033, 22.168], [8.941, 1.967, 18.086], [0.642, 4.686, 19.508], [2.591, 1.861, 18.253], [5.941, 1.421, 18.163], [4.459, 8.314, 18.106], [1.48, 5.452, 13.573], [5.467, 6.34, 17.868], [8.592, 6.713, 16.196], [6.134, 5.602, 12.742], [0.592, 6.5, 9.07], [5.868, 9.222, 14.314], [3.354, 6.29, 15.72], [4.32, 2.31, 11.689], [0.836, 5.605, 16.19], [0.562, 3.122, 17.133], [8.182, 4.368, 11.662], [9.314, 2.01, 12.466]]}, "structure_after_r2SCAN": {"cell_angstrom": [10.5, 10.5, 29.0], "elements": "Si O Si O O O O O O Si O O Si O O O Si O O O Si O O O Si O O O O O Si O Si Si Si Si Si Si O O O O O Si Si O O O Si O O Si O Si Si O O Si O Si O O O O Si O O O O O Si O O O O Hf O O O O Hf O O Hf O Hf Hf O O O O O Hf O Hf O Hf O Hf Hf Hf O Hf O Hf O Hf O Hf O O Hf O O Hf O Hf O O O O O O Hf Hf Hf Hf O O O O Hf O O O O O O O O O Hf O O O O O O Yb Ba O Ba Ba Ba Yb O Ba O Ba O O", "tags": "11010110011110111000000011111010111100011100100100101001100110111001000112222112122212121111211211121212221122211211221112111221122222221111221211111111111111111", "positions_angstrom": [[9.116, 5.784, 11.34], [5.017, 4.356, 14.236], [9.562, 9.841, 6.293], [10.066, 9.061, 11.72], [8.583, 8.67, 5.685], [0.1, 5.388, 11.066], [1.425, 1.727, 12.001], [3.155, 3.699, 7.849], [9.185, 4.072, 5.589], [2.404, 6.078, 16.707], [2.562, 0.777, 9.745], [10.415, 0.694, 10.08], [7.856, 8.064, 9.469], [2.905, 9.26, 7.581], [4.163, 9.276, 9.774], [5.513, 3.336, 9.654], [2.764, 9.739, 9.18], [1.441, 1.63, 7.284], [7.373, 2.01, 5.768], [2.531, 6.176, 7.298], [7.741, 3.559, 6.22], [5.068, 5.57, 7.578], [2.299, 7.861, 5.358], [6.284, 1.317, 8.04], [1.246, 1.55, 10.41], [1.25, 2.946, 9.578], [9.256, 8.9, 9.31], [2.209, 7.192, 11.396], [6.824, 2.785, 12.792], [8.574, 0.166, 7.31], [9.192, 8.439, 12.96], [7.752, 3.458, 7.875], [5.159, 8.65, 10.91], [6.767, 2.636, 9.004], [3.417, 6.241, 11.079], [8.07, 2.813, 11.774], [7.122, 0.737, 6.783], [2.515, 6.272, 5.681], [0.587, 4.054, 7.304], [4.991, 9.274, 12.337], [3.67, 4.984, 12.016], [3.133, 5.63, 9.577], [2.121, 0.061, 5.38], [1.067, 1.28, 5.715], [10.399, 9.833, 15.211], [4.037, 5.784, 5.204], [10.129, 0.573, 5.381], [1.318, 9.092, 9.647], [3.575, 5.255, 8.133], [0.416, 9.106, 6.805], [4.856, 7.041, 10.852], [7.108, 8.424, 6.384], [10.222, 8.468, 14.228], [5.492, 5.781, 6.018], [1.964, 9.177, 6.255], [6.718, 8.739, 10.361], [7.804, 9.113, 13.259], [1.657, 3.068, 8.02], [7.347, 8.009, 7.944], [0.287, 1.95, 13.289], [8.377, 6.624, 10.076], [6.373, 9.893, 6.225], [0.718, 3.211, 14.127], [4.276, 7.234, 20.046], [10.365, 9.6, 10.256], [0.985, 2.749, 5.006], [1.237, 5.369, 5.133], [7.777, 2.21, 10.268], [6.233, 7.219, 5.752], [6.572, 4.59, 5.692], [0.334, 4.105, 5.703], [8.973, 6.805, 12.634], [7.292, 4.79, 15.834], [2.555, 8.623, 21.984], [0.792, 3.689, 23.799], [4.304, 7.509, 22.27], [6.05, 6.102, 21.785], [5.256, 3.569, 16.607], [4.111, 4.652, 19.883], [7.808, 0.882, 23.736], [5.919, 5.99, 19.676], [4.3, 3.693, 23.797], [0.799, 0.88, 23.742], [4.298, 2.258, 22.272], [0.256, 0.561, 14.165], [0.804, 7.506, 22.277], [6.228, 0.756, 19.774], [7.796, 3.692, 23.795], [4.357, 1.816, 20.08], [2.857, 9.722, 18.66], [0.962, 7.467, 20.128], [3.008, 4.832, 17.596], [9.546, 4.842, 23.372], [0.949, 9.445, 16.358], [1.02, 8.729, 18.308], [2.542, 0.846, 21.787], [9.674, 6.195, 19.523], [0.783, 2.135, 20.145], [6.007, 2.693, 14.802], [2.546, 4.841, 23.372], [2.386, 0.92, 19.609], [6.048, 3.374, 21.977], [5.332, 5.649, 15.865], [4.297, 6.133, 23.738], [0.794, 2.256, 22.27], [4.31, 8.941, 23.799], [7.533, 0.39, 17.008], [5.205, 1.035, 14.254], [6.049, 4.843, 23.366], [7.804, 8.942, 23.797], [6.055, 8.626, 21.975], [7.559, 3.569, 17.475], [9.85, 7.632, 18.162], [9.547, 6.102, 21.791], [2.542, 5.921, 19.688], [8.887, 4.966, 18.092], [9.557, 10.094, 23.368], [9.558, 8.624, 21.984], [6.35, 4.188, 18.94], [8.946, 10.023, 15.885], [7.741, 6.828, 20.077], [0.809, 8.938, 23.804], [8.05, 10.403, 18.881], [4.413, 3.245, 18.438], [9.489, 1.199, 19.625], [7.799, 2.258, 22.266], [6.057, 10.091, 23.367], [6.039, 7.17, 14.762], [0.484, 10.362, 19.234], [6.052, 0.849, 21.785], [7.795, 6.134, 23.744], [7.804, 7.509, 22.271], [4.301, 0.882, 23.74], [2.545, 3.37, 21.987], [9.553, 0.848, 21.78], [2.54, 6.098, 21.789], [7.564, 2.074, 15.833], [6.088, 9.62, 16.464], [2.484, 7.236, 17.89], [5.612, 9.516, 19.423], [0.798, 6.131, 23.749], [2.556, 10.091, 23.372], [7.789, 2.078, 20.266], [9.546, 3.376, 21.979], [9.062, 2.137, 17.885], [0.828, 5.0, 19.392], [2.773, 2.112, 18.091], [6.146, 1.719, 18.012], [4.589, 8.577, 18.034], [1.517, 5.654, 13.549], [5.601, 6.603, 17.702], [8.657, 6.928, 16.141], [6.206, 5.743, 12.658], [0.665, 6.615, 9.119], [5.951, 9.391, 14.274], [3.444, 6.441, 15.529], [4.33, 2.409, 11.835], [0.939, 5.822, 16.117], [0.71, 3.379, 17.131], [8.249, 4.454, 11.58], [9.399, 2.135, 12.407]]}, "run_times": ["melt and quench of 2 cells with the learned potential PET-MAD, 64 runs (161 atoms): 2,278 to 5,481 s each on 4 vCPUs (AMD EPYC, Intel Xeon).", "r²SCAN relaxation in VASP, 127 runs (161 atoms): 1,347 to 9,140 s each on 16 vCPUs (AMD EPYC, Intel Xeon).", "HSE06 single point in VASP, 4 runs (161 atoms): 1,898 to 2,344 s each on 16 vCPUs (AMD EPYC)."]}